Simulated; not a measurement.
{"material": "amorphous SiO₂/largely crystalline HfO₂ with an oxide layer of 75% Ti and 25% W", "family": "dipole layers between amorphous silica and largely crystalline hafnia", "design": {"dopant": "W", "codopant": "Ti", "share": 75}, "added_cations_1e14_per_cm2": {"Ti": 5.44, "W": 1.81}, "method": "Learned potentials made this structure. NEP89 quenched the two films, and PET-MAD relaxed them, and then, with every mass set to 25 u, melted the middle of the stack at 5000 K, held it at 3200 K for 4.5 ps, cooled it to 1400 K in 9 ps and then to 100 K, and relaxed it. r²SCAN at 500 eV (PAW, Γ point, dipole correction) then relaxed it for up to 12 steps, towards 0.12 eV/Å. Atoms tagged 0 stayed where the potentials put them, and those tagged 2 moved as one body. The undoped stacks' and crystalline oxides' values were calculated beforehand in the DFT code, with the same PAW files. A threshold shift is the vacuum step of a blank, which is the same stack with a layer of HfO₂, less this stack's.", "check_against_measurements": "This method missed its check: for six elements, differences between mean shifts were 0.32 V off, where 0.25 was allowed and predicting no change gives 0.44. That supports a large change's direction, and not its size. The other quantities are unchecked. Measured with Ti alone, in other stacks: about +0.25 V for 1 nm of its oxide (Maeng et al., Applied Physics Letters 96, 082905, 2010). No measured shift was compared for W.", "limits": "There is no silicon channel, gate metal or fixed charge, and the layer was put at the interface by hand. The potentials have no explicit long-range electrostatics. PET-MAD's energies favour large dipoles more than r²SCAN's do, so it probably exaggerates differences between layers. The slab's free faces can set its gap. The melt's height is fixed by an assumed volume for each oxide, which the added thickness mostly repeats.", "note": "This is one small glass. Its step scatters from glass to glass by 0.6 to 1.2 V, depending on the layer, so only the mean of many is a prediction. A state's shares are as the DFT code divides it among the atoms, and another division would give other shares.", "zero_of_the_shifts": "The blank only adds HfO₂ to HfO₂, which should shift nothing, yet its vacuum step lies 0.26 ± 0.05 V from that of the stack with no layer, for an unknown cause. So the zero of these shifts is unsure by about that much, and those from the blank were mostly more negative than the measured ones. This layer's mean shift is negative from the blank and positive from the stack with no layer, so the calculation doesn't show which way it moves a threshold.", "threshold_shift_of_all_cells_V": {"mean": -0.244, "standard_error": 0.078, "cells": 125, "mean_from_the_stack_with_no_layer": 0.011}, "r2SCAN": {"vacuum_step_hafnia_less_silica_eV": -2.275, "slab_gap_eV": 2.977, "highest_filled_state_shares": {"O": 0.97, "Si": 0.03, "Hf": 0.0, "W": 0.0, "Ti": 0.0}, "lowest_empty_state_shares": {"O": 0.33, "Si": 0.0, "Hf": 0.04, "W": 0.5, "Ti": 0.12}, "threshold_shift_V": 0.936, "largest_force_left_eV_per_angstrom": 0.128, "dopants": {"Ti": {"effective_coordination_number": 4.88, "oxygen_bond_angstrom": 1.904, "share_of_its_oxygens_on_Si": 0.24, "share_of_its_oxygens_on_Hf": 0.64}, "W": {"effective_coordination_number": 4.37, "oxygen_bond_angstrom": 1.834, "share_of_its_oxygens_on_Si": 0.1, "share_of_its_oxygens_on_Hf": 0.8}}, "Si_O_Si_bridges": 44, "oxygens_on_one_Si": 8, "O_O_bonds": 0}, "structure_from_the_learned_potentials": {"cell_angstrom": [10.5, 10.5, 30.0], "elements": "O Si O O O O Si O O O Si O O O Si O O Si O Si O Si O O O Si O Si Si O Si Si O O O O Si O O O O O Si O O O O O Si Si Si Si O O O O O O O O Si O O Si Si Si O O Si O Si O Hf O O O Hf Hf Hf O O O Hf Hf O O O Hf Hf O O Hf O O O O Hf O O Hf Hf Hf O O O O O O Hf O Hf O O O O O Hf O Hf Hf O Hf O Hf O O O O O O Hf O Hf O O O O O Hf Hf O O O O O W O O O O Ti O O O W O O O O O Ti Ti Ti O O O Ti O O Ti", "tags": "10101111011001011011101010001011110111000010000100101010010000010110110022222221112212211212111112211222112221112121212121212121221122121211121111111111111111111111111111", "positions_angstrom": [[8.675, 0.088, 10.893], [9.276, 6.598, 9.042], [1.82, 10.168, 10.862], [2.996, 5.014, 5.325], [6.825, 1.746, 11.47], [8.794, 8.239, 12.068], [0.159, 4.81, 12.871], [10.461, 10.264, 12.722], [1.563, 6.036, 7.056], [8.695, 6.181, 10.467], [1.151, 0.573, 12.022], [9.256, 2.443, 7.609], [2.486, 1.594, 9.049], [3.156, 8.051, 15.424], [8.118, 1.306, 7.498], [0.766, 1.928, 11.224], [4.225, 5.714, 12.69], [5.619, 5.34, 8.596], [3.982, 1.218, 11.085], [2.998, 0.437, 10.059], [10.154, 3.482, 13.652], [3.418, 9.474, 7.579], [3.168, 3.362, 12.603], [8.483, 7.932, 8.524], [5.061, 1.737, 13.39], [4.455, 5.193, 6.028], [5.246, 6.572, 5.665], [1.819, 4.564, 6.392], [3.655, 1.826, 12.56], [4.248, 5.209, 7.686], [8.7, 4.104, 17.339], [0.102, 3.148, 10.413], [1.614, 5.315, 13.426], [9.028, 2.714, 10.335], [0.328, 7.123, 8.988], [6.824, 6.433, 12.231], [8.945, 9.817, 12.302], [0.337, 4.472, 11.294], [0.644, 3.569, 8.896], [4.739, 2.2, 7.742], [10.146, 8.079, 6.614], [4.772, 8.794, 7.003], [8.419, 6.683, 11.979], [6.522, 4.073, 8.077], [7.016, 1.912, 6.464], [3.622, 9.763, 9.182], [6.17, 6.789, 8.124], [5.58, 0.476, 16.038], [5.922, 2.996, 6.986], [5.887, 7.631, 6.75], [7.972, 1.47, 10.399], [8.675, 8.676, 7.098], [2.9, 0.368, 15.351], [8.685, 10.321, 7.147], [2.359, 0.955, 13.047], [0.257, 4.085, 6.289], [2.465, 3.141, 6.914], [4.887, 2.76, 17.268], [2.119, 8.528, 7.432], [7.323, 1.287, 8.913], [10.026, 3.853, 7.743], [3.101, 0.407, 6.846], [5.366, 3.873, 5.726], [5.61, 5.394, 11.86], [0.922, 7.451, 7.495], [6.454, 2.472, 12.861], [6.084, 3.97, 12.414], [9.201, 5.213, 8.143], [3.151, 4.731, 13.491], [5.405, 5.349, 10.216], [3.167, 1.871, 7.594], [7.318, 8.254, 6.26], [9.653, 2.433, 23.146], [8.298, 9.436, 24.606], [3.048, 5.932, 24.616], [8.298, 5.932, 24.607], [9.666, 5.931, 23.139], [6.996, 4.18, 24.245], [9.666, 9.434, 23.137], [1.571, 6.124, 20.556], [4.181, 0.812, 19.152], [1.582, 5.846, 17.328], [1.751, 7.682, 24.246], [7.003, 7.683, 24.237], [4.03, 9.274, 17.367], [8.24, 0.696, 22.656], [5.848, 2.434, 24.674], [0.211, 9.658, 19.081], [2.775, 7.827, 20.585], [2.99, 4.175, 22.665], [1.492, 2.456, 21.02], [1.743, 0.684, 24.253], [0.842, 4.107, 19.271], [4.156, 9.484, 20.951], [3.751, 4.012, 19.112], [9.001, 5.74, 17.505], [7.3, 9.893, 15.341], [0.596, 2.433, 24.675], [5.519, 4.18, 22.861], [5.314, 9.615, 19.021], [0.326, 6.147, 18.875], [4.414, 5.933, 23.143], [0.27, 4.18, 22.863], [5.858, 5.938, 24.666], [6.739, 2.316, 20.798], [9.345, 2.448, 21.052], [3.002, 7.685, 22.661], [5.518, 0.687, 22.861], [4.401, 2.434, 23.152], [9.398, 0.78, 19.101], [2.727, 0.786, 20.578], [4.039, 5.893, 21.01], [5.859, 9.431, 24.667], [6.888, 9.412, 20.272], [5.528, 7.684, 22.849], [5.494, 9.085, 14.489], [6.996, 0.685, 24.244], [4.096, 2.46, 21.036], [4.413, 9.434, 23.145], [2.998, 7.229, 17.288], [3.039, 2.436, 24.634], [5.254, 5.786, 19.377], [8.24, 4.174, 22.657], [7.836, 4.14, 20.586], [0.606, 5.936, 24.67], [6.573, 1.112, 18.634], [3.047, 9.436, 24.617], [8.924, 3.569, 18.876], [0.27, 0.687, 22.862], [2.988, 0.696, 22.666], [8.11, 7.575, 20.499], [1.591, 9.541, 20.642], [1.745, 4.18, 24.252], [8.29, 2.434, 24.625], [9.343, 9.413, 20.982], [0.28, 7.683, 22.852], [9.346, 5.889, 20.718], [8.253, 7.685, 22.652], [7.993, 0.659, 20.504], [2.47, 4.247, 20.626], [7.294, 3.592, 16.761], [0.606, 9.43, 24.668], [6.916, 7.011, 18.829], [9.445, 7.895, 18.827], [9.444, 5.901, 12.976], [4.144, 9.605, 15.571], [0.162, 1.266, 15.156], [6.722, 8.982, 17.366], [6.785, 5.903, 20.926], [6.297, 4.078, 19.194], [0.117, 2.422, 19.63], [8.076, 1.071, 16.12], [1.604, 7.896, 18.772], [6.77, 6.456, 16.105], [7.781, 7.359, 17.114], [2.172, 2.665, 16.882], [8.647, 8.417, 15.894], [0.79, 9.994, 17.178], [4.237, 7.696, 19.14], [4.315, 5.766, 17.437], [1.412, 1.001, 16.379], [5.207, 2.511, 19.483], [3.498, 3.898, 16.864], [3.529, 4.419, 15.064], [7.986, 10.202, 13.531], [9.792, 3.488, 16.34], [6.559, 1.87, 16.919], [7.615, 2.479, 13.963], [1.333, 1.071, 19.046], [9.297, 2.469, 14.888]]}, "structure_after_r2SCAN": {"cell_angstrom": [10.5, 10.5, 30.0], "elements": "O Si O O O O Si O O O Si O O O Si O O Si O Si O Si O O O Si O Si Si O Si Si O O O O Si O O O O O Si O O O O O Si Si Si Si O O O O O O O O Si O O Si Si Si O O Si O Si O Hf O O O Hf Hf Hf O O O Hf Hf O O O Hf Hf O O Hf O O O O Hf O O Hf Hf Hf O O O O O O Hf O Hf O O O O O Hf O Hf Hf O Hf O Hf O O O O O O Hf O Hf O O O O O Hf Hf O O O O O W O O O O Ti O O O W O O O O O Ti Ti Ti O O O Ti O O Ti", "tags": "10101111011001011011101010001011110111000010000100101010010000010110110022222221112212211212111112211222112221112121212121212121221122121211121111111111111111111111111111", "positions_angstrom": [[8.646, 0.221, 10.954], [9.276, 6.598, 9.042], [1.787, 10.236, 10.9], [2.996, 5.014, 5.325], [6.756, 1.944, 11.377], [8.796, 8.387, 12.098], [0.114, 4.97, 12.818], [10.42, 10.427, 12.803], [1.563, 6.036, 7.056], [8.675, 6.272, 10.481], [1.139, 0.661, 12.062], [9.256, 2.443, 7.609], [2.486, 1.594, 9.049], [2.497, 8.64, 15.215], [8.118, 1.306, 7.498], [0.786, 2.037, 11.285], [4.175, 5.871, 12.59], [5.619, 5.34, 8.596], [3.957, 1.252, 11.08], [2.987, 0.44, 10.059], [10.199, 3.663, 13.684], [3.418, 9.474, 7.579], [3.11, 3.483, 12.506], [8.483, 7.932, 8.524], [5.039, 1.94, 13.328], [4.455, 5.193, 6.028], [5.246, 6.572, 5.665], [1.819, 4.564, 6.392], [3.63, 1.952, 12.505], [4.248, 5.209, 7.686], [8.107, 4.509, 17.206], [0.091, 3.208, 10.417], [1.58, 5.516, 13.278], [9.022, 2.782, 10.326], [0.328, 7.123, 8.988], [6.776, 6.644, 12.189], [8.9, 9.966, 12.368], [0.259, 4.568, 11.258], [0.644, 3.569, 8.896], [4.739, 2.2, 7.742], [10.146, 8.079, 6.614], [4.772, 8.794, 7.003], [8.383, 6.844, 11.963], [6.522, 4.073, 8.077], [7.016, 1.912, 6.464], [3.622, 9.763, 9.182], [6.17, 6.789, 8.124], [5.178, 0.929, 15.926], [5.922, 2.996, 6.986], [5.887, 7.631, 6.75], [7.947, 1.564, 10.385], [8.675, 8.676, 7.098], [2.577, 1.003, 15.568], [8.685, 10.321, 7.147], [2.4, 1.009, 13.077], [0.257, 4.085, 6.289], [2.465, 3.141, 6.914], [4.443, 3.112, 17.34], [2.119, 8.528, 7.432], [7.323, 1.287, 8.913], [10.026, 3.853, 7.743], [3.101, 0.407, 6.846], [5.366, 3.873, 5.726], [5.593, 5.572, 11.824], [0.922, 7.451, 7.495], [6.413, 2.664, 12.768], [6.093, 4.187, 12.44], [9.201, 5.213, 8.143], [3.091, 4.89, 13.351], [5.401, 5.401, 10.203], [3.167, 1.871, 7.594], [7.318, 8.254, 6.26], [8.972, 2.88, 23.029], [7.618, 9.884, 24.49], [2.367, 6.379, 24.499], [7.617, 6.379, 24.491], [8.985, 6.378, 23.022], [6.316, 4.627, 24.128], [8.985, 9.881, 23.021], [0.937, 6.518, 20.479], [3.583, 1.201, 19.001], [0.731, 6.51, 17.077], [1.07, 8.129, 24.129], [6.322, 8.13, 24.121], [3.717, 9.55, 17.135], [7.559, 1.144, 22.539], [5.168, 2.882, 24.557], [-0.362, 10.049, 18.931], [2.154, 8.253, 20.48], [2.309, 4.622, 22.548], [0.846, 2.871, 20.866], [1.063, 1.132, 24.136], [0.255, 4.553, 19.109], [3.493, 9.944, 20.854], [3.224, 4.503, 19.028], [8.326, 6.143, 17.445], [6.913, 10.299, 15.252], [-0.085, 2.88, 24.559], [4.838, 4.627, 22.744], [4.749, 10.043, 18.901], [-0.314, 6.586, 18.784], [3.733, 6.38, 23.027], [-0.411, 4.627, 22.746], [5.177, 6.385, 24.549], [6.118, 2.79, 20.683], [8.709, 2.895, 20.928], [2.321, 8.132, 22.545], [4.837, 1.134, 22.745], [3.721, 2.881, 23.036], [8.865, 1.19, 19.015], [2.135, 1.225, 20.431], [3.396, 6.356, 20.9], [5.178, 9.878, 24.551], [6.246, 9.836, 20.224], [4.848, 8.131, 22.733], [5.063, 9.543, 14.407], [6.316, 1.132, 24.128], [3.449, 2.894, 20.898], [3.732, 9.881, 23.029], [2.232, 7.753, 17.104], [2.359, 2.883, 24.517], [4.61, 6.264, 19.266], [7.56, 4.621, 22.54], [7.222, 4.622, 20.46], [-0.074, 6.383, 24.553], [6.045, 1.457, 18.623], [2.366, 9.883, 24.501], [8.309, 3.954, 18.746], [-0.411, 1.134, 22.746], [2.308, 1.143, 22.55], [7.455, 8.046, 20.394], [0.948, 10.036, 20.486], [1.064, 4.627, 24.135], [7.609, 2.882, 24.508], [8.683, 9.846, 20.887], [-0.4, 8.13, 22.736], [8.683, 6.314, 20.601], [7.572, 8.132, 22.535], [7.391, 1.101, 20.376], [1.861, 4.673, 20.491], [6.742, 3.966, 16.582], [-0.075, 9.877, 24.552], [6.259, 7.502, 18.719], [8.837, 8.334, 18.732], [9.384, 6.032, 12.964], [3.638, 10.046, 15.4], [-0.164, 1.565, 15.439], [6.318, 9.477, 17.278], [6.123, 6.377, 20.816], [5.72, 4.577, 19.069], [-0.501, 2.883, 19.494], [7.679, 1.425, 16.157], [0.982, 8.265, 18.769], [6.094, 6.941, 16.021], [7.188, 7.773, 17.014], [1.738, 3.275, 16.84], [8.158, 8.731, 15.8], [0.625, 10.218, 17.211], [3.598, 8.158, 19.044], [3.518, 6.252, 17.285], [1.107, 1.45, 16.655], [4.654, 2.967, 19.362], [3.169, 4.304, 16.746], [3.419, 4.614, 14.93], [7.86, 10.377, 13.523], [9.299, 3.984, 16.266], [6.131, 2.187, 16.864], [7.596, 2.634, 13.846], [0.791, 1.622, 18.769], [9.138, 2.816, 14.872]]}, "run_times": ["melt and quench of 2 cells with the learned potential PET-MAD, 64 runs (170 atoms): 3,708 to 6,446 s each on 4 vCPUs (AMD EPYC).", "r²SCAN relaxation, 128 runs (170 atoms): 111 to 1,023 s each on 16 vCPUs (AMD EPYC, Intel Xeon).", "HSE06 single point, 4 runs (170 atoms): 633 to 946 s each on 16 vCPUs (AMD EPYC, Intel Xeon)."]}